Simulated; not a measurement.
{"formula": "Fe3Al2Si3O12", "space_group": "Cc", "property": "magnetic ground state among collinear orders", "method": {"name": "r²SCAN+U (U = 2.5 eV on Fe)", "program": "dft", "known_error": "On oxides and halides with a U in our tests, it told rightly whether a magnet has a net moment or is an antiferromagnet in 158 of 184, missed measured ordered moments by 0.3 μB on average, and gave an order to 10 of 11 that really have none. Its competing phases and elements may have used one too. Put on one zero, their energies agreed within 0.13 meV per atom in nine of ten, but about one magnetic run in fifty ended in another state."}, "notes": ["The moments are spins alone, and a site's is that within a sphere whose radius is about 0.4 of its atom's shortest bond.", "A label such as Fe2 counts that element's sites, in the structure's order.", "The measured crystal that matches it was made under high pressure, and may be only metastable at normal pressure.", "In our tests on oxides, the gap in r²SCAN with a U missed measured ones by 0.5 eV on average, and was about as often too wide as too narrow.", "With a U, an order of the d orbitals can distort a crystal far more than it really does."], "caution": "Some of these results are doubtful; see the notes after them.", "values": {"magnetic_order": "ferrimagnetic", "kind_of_order_is_decided_in_this_method": false, "net_moment_μB_per_formula_unit": 0.0, "site_moments_μB": {"Fe2": 3.55, "Fe1": -3.56, "Fe3": 3.55, "Fe6": -3.56, "Fe4": 3.56, "Fe5": -3.55, "O3": 0.04, "O12": -0.04, "O4": -0.04, "O13": 0.04, "O23": 0.04, "O1": -0.04, "O10": 0.04, "O9": -0.04, "O18": -0.04, "O6": 0.04, "O20": -0.04, "O7": 0.04}, "list_of_orders": [{"order": "the ground state's order (spins opposed in none of the Fe2–Fe3 pairs at 3.48 Å, none of the Fe2–Fe4 pairs at 3.48 Å, none of the Fe5–Fe6 pairs at 3.49 Å, all of the Fe2–Fe5 pairs at 3.53 Å and all of the Fe1–Fe3 pairs at 3.53 Å)", "energy_meV_per_magnetic_atom": -2.2}, {"order": "spins opposed in none of the Fe2–Fe3 pairs at 3.48 Å, none of the Fe2–Fe4 pairs at 3.48 Å, none of the Fe5–Fe6 pairs at 3.49 Å, all of the Fe2–Fe5 pairs at 3.53 Å and none of the Fe1–Fe3 pairs at 3.53 Å", "energy_meV_per_magnetic_atom": -2.2}, {"order": "spins opposed in all of the Fe2–Fe3 pairs at 3.48 Å, none of the Fe2–Fe4 pairs at 3.48 Å, all of the Fe5–Fe6 pairs at 3.49 Å, none of the Fe2–Fe5 pairs at 3.53 Å and all of the Fe1–Fe3 pairs at 3.53 Å", "energy_meV_per_magnetic_atom": -2.1}, {"order": "parallel spins", "energy_meV_per_magnetic_atom": 0}]}, "structure": {"cell": {"a": 16.314, "b": 11.537, "c": 11.535, "beta": 134.99}, "sites": [["Fe", "4a", 0, 0.0018, 0], ["Fe", "4a", 0.0002, 0.4979, 0.2502], ["Fe", "4a", 0.123, 0.2524, 0.2493], ["Fe", "4a", 0.2464, 0.375, 0.6198], ["Fe", "4a", 0.2509, 0.1249, 0.125], ["Fe", "4a", 0.3731, 0.2479, 0.9995], ["Al", "4a", 0.2479, 0.0009, 0.373], ["Al", "4a", 0.2488, 0.4985, 0.8726], ["Al", "4a", 0.4965, 0.2512, 0.8723], ["Al", "4a", 0.499, 0.2497, 0.3744], ["Si", "4a", 0.123, 0.2495, 0.7472], ["Si", "4a", 0.2474, 0.125, 0.6235], ["Si", "4a", 0.2483, 0.375, 0.1239], ["Si", "4a", 0.373, 0.2504, 0.4973], ["Si", "4a", 0.4971, 0.0003, 0.9971], ["Si", "4a", 0.4969, 0.4997, 0.2469], ["O", "4a", 0.0324, 0.1994, 0.5598], ["O", "4a", 0.0327, 0.2982, 0.7548], ["O", "4a", 0.0447, 0.4024, 0.453], ["O", "4a", 0.0464, 0.0972, 0.8874], ["O", "4a", 0.0947, 0.0486, 0.2544], ["O", "4a", 0.0952, 0.4531, 0.1863], ["O", "4a", 0.1502, 0.2163, 0.4777], ["O", "4a", 0.1505, 0.2855, 0.076], ["O", "4a", 0.1983, 0.0338, 0.6712], ["O", "4a", 0.2003, 0.4657, 0.9779], ["O", "4a", 0.2125, 0.3471, 0.7864], ["O", "4a", 0.2144, 0.1526, 0.8874], ["O", "4a", 0.2813, 0.3477, 0.4532], ["O", "4a", 0.2829, 0.1527, 0.3581], ["O", "4a", 0.296, 0.0347, 0.5741], ["O", "4a", 0.2984, 0.4656, 0.2707], ["O", "4a", 0.3449, 0.2151, 0.7704], ["O", "4a", 0.3453, 0.2831, 0.173], ["O", "4a", 0.4001, 0.0489, 0.9914], ["O", "4a", 0.4002, 0.4488, 0.0601], ["O", "4a", 0.4467, 0.4026, 0.7862], ["O", "4a", 0.4489, 0.0975, 0.3583], ["O", "4a", 0.4637, 0.2025, 0.686], ["O", "4a", 0.4643, 0.2995, 0.4918]], "relaxed_in": "r²SCAN+U (U = 2.5 eV on Fe)", "starting_structure": "a measured one from the Crystallography Open Database"}, "ground_state": {"method": "r²SCAN+U", "program": "dft", "energy_above_hull_meV_per_atom": 0}, "notes_on_the_results": {"notes": ["By their coarse meshes of k-points, the list's energies can be several meV off.", "The crystal's structure is within 0.1 Å of space group Ia-3d.", "The crystal's relaxation began in space group Ia-3d with 80 atoms in the primitive cell, and didn't keep that symmetry.", "The magnetic order is undecided, since the lowest states are too close to rank with confidence. One of them has a net moment of 4.0 μB per formula unit, and the values are for another. Its opposed Fe moments are equal, as in an antiferromagnet, and it counts as ferrimagnetic only because no symmetry relates their sites. Spins are parallel out to 3.49 Å, and opposed in all of the Fe2–Fe5 pairs at 3.53 Å and in all of the Fe1–Fe3 pairs at 3.53 Å.", "This is the lowest state found from 61 collinear starts. The list's distances and energies, per Fe, are from rougher runs with fewer k-points, on the structure relaxed from parallel spins. With the two compared states relaxed and with the full k-points, this state lies 2.2 meV per Fe below parallel spins. The list leaves out further states, from −2.1 up.", "The electrons with a U may settle in several states, and this is the lowest that a search found in this cell. The orbitals with a U have less symmetry than the starting structure, and the atoms were free to follow."]}}